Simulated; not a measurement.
{"formula": "Li3Sc2NpS6", "space_group": "C2/m", "property": "relaxed structure and formation energy", "method": {"name": "r²SCAN", "program": "dft", "known_error": "On compounds of Pa to Cm in our tests, with or without rVV10, it missed over 50 measured formation enthalpies by 0.07 to 0.08 eV per atom and 147 volumes by 2.2% on average."}, "notes": ["A learned potential took the relaxation's first steps, and DFT finished it. No distortion of lower symmetry was looked for, except any that an order of spins or orbitals brings, so the crystal may be unstable against one.", "The values with spin–orbit coupling rest on a further run, with no atom moved and the spins started along c. All the others leave it out. With Pa to Cm we haven't tested the coupling's effect on the formation energy against measurement, and it can differ much between functionals and between programs.", "The hull is built from a list of measured and predicted phases of these elements, in the same method. Most of those were relaxed by a learned potential and then loosely by DFT, which in a few left the potential's cell as it was.", "In our tests the cohesive energies of 22 transition metals missed by 0.4 eV per atom on average, and a compound carries its elements' errors in proportion.", "In our tests the cohesive energies of Th to Cm missed by up to 1 eV per atom.", "A label such as Li1 counts that element's sites, in the structure's order.", "The formation energy is relative to bcc Li, hcp Sc (ferromagnetic in r²SCAN, unlike the real metal; the moments lower that metal by about 40 meV per Sc atom), α-Np and orthorhombic S₈.", "Our list of phases has no other structure of this formula, so none was compared.", "A partly filled 5f shell has several states in r²SCAN, and a calculation can end in one that is up to 0.1 eV per atom above the lowest, with another gap and another ranking of the magnetic orders.", "The moments on neptunium are the spins alone, without the orbital moment, which opposes the spin and is usually as large or larger. The real moments on neptunium, and their order, may be quite different, or they may vanish.", "Neptunium has no stable isotope, so this crystal is radioactive.", "r²SCAN can choose the wrong magnetic order, or give one to a crystal that really has none."], "structure": {"cell": {"a": 6.601, "b": 11.434, "c": 6.496, "beta": 109.67}, "sites": [["Li", "2a", 0, 0, 0], ["Li", "4g", 0, 0.3282, 0], ["Sc", "4h", 0, 0.1661, 0.5], ["Np", "2d", 0, 0.5, 0.5], ["S", "4i", 0.229, 0, 0.7459], ["S", "8j", 0.2431, 0.1761, 0.2572]], "relaxed_in": "r²SCAN", "before_relaxation": {"source": "a calculated one from the Alexandria database", "space_group": "C2/m", "cell": {"a": 6.549, "b": 11.345, "c": 6.495, "beta": 109.61}, "sites": [["Li", "2a", 0, 0, 0], ["Li", "4g", 0, 0.3315, 0], ["Sc", "4h", 0, 0.1665, 0.5], ["Np", "2d", 0, 0.5, 0.5], ["S", "4i", 0.2359, 0, 0.7465], ["S", "8j", 0.2453, 0.1732, 0.2554]]}}, "values": {"formation_energy_eV_per_atom": -1.967, "energy_above_hull_meV_per_atom": 26, "cohesive_energy_eV_per_atom": 4.87, "band_gap_eV": 0.65, "gap_is_direct": false, "least_direct_gap_eV": 0.67, "density_g_per_cm3": 3.89, "volume_Å3_per_atom": 19.23, "magnetic_order": "antiferromagnetic", "kind_of_order_is_decided_in_this_method": true, "net_moment_μB_per_formula_unit": 0.0, "formation_energy_with_spin_orbit_eV_per_atom": -1.953, "band_gap_with_spin_orbit_eV": 0.61, "dimensions_of_bonding": 3, "is_polar": false, "nearest_neighbours_Å": {"Li–S": 2.57, "Sc–S": 2.6, "Np–S": 2.76}, "neighbours": {"Li1": "6 S (2 at 2.59 and 4 at 2.76 Å) [LiS₆ octahedron, angles 86 to 94°]", "Li2": "6 S (2 at 2.57, 2 at 2.75 and 2 at 2.79 Å) [LiS₆ octahedron, angles 87 to 95°]", "Sc": "6 S (2 at 2.60 and 4 at 2.61 Å) [ScS₆ octahedron, angles 86 to 93°]", "Np": "6 S (4 at 2.76 and 2 at 2.77 Å) [NpS₆ octahedron, angles 86 to 94°]", "S1": "3 Li (1 at 2.59 and 2 at 2.79 Å), 2 Sc at 2.61 Å and 1 Np at 2.77 Å", "S2": "3 Li (1 at 2.57, 1 at 2.75 and 1 at 2.76 Å), 2 Sc at 2.60 and 2.61 Å and 1 Np at 2.76 Å"}, "shortest_distances_of_other_pairs_Å": {"Li–Sc": 3.74, "Li–Li": 3.75, "Li–Np": 3.77, "Sc–Sc": 3.8, "Sc–Np": 3.81}, "lowest_mixture_of_other_formulas": [{"formula": "LiScS2", "space_group": "R-3m", "share_of_atoms": 0.667, "formation_energy_eV_per_atom": -2.023, "structure_is_from": "the Materials Project"}, {"formula": "Np2S3", "space_group": "Pnma", "share_of_atoms": 0.208, "formation_energy_eV_per_atom": -2.181, "structure_is_from": "the Materials Project"}, {"formula": "Li2S", "space_group": "Fm-3m", "share_of_atoms": 0.125, "formation_energy_eV_per_atom": -1.511, "structure_is_from": "the Materials Project"}], "energy_above_that_mixture_meV_per_atom": 26}, "notes_on_the_results": {"notes": ["Through its 6 S, each Li shares edges with 6 Li, 4 Sc and 2 Np, and corners with 4 Sc and 2 Np. Through its 6 S, Sc shares edges with 6 Li, 3 Sc and 3 Np, and corners with 6 Li. Through its 6 S, Np shares edges with 6 Li and 6 Sc, and corners with 6 Li.", "Its gap is called direct or indirect in the zone of the magnetic cell, which is twice as large as the crystal's primitive cell and folds its bands. r²SCAN puts the filled 5f levels of neptunium too high and the empty ones too low, so the real gap may be much wider than r²SCAN's.", "Spin–orbit coupling changes the gap by at most a third, and on average narrows the direct gaps by under a third of the least one, so the bands are taken not to be inverted by it."]}, "run_times": {"relaxation_and_ground_state": ["The learned potential PET-OMat, first guess at the structure, which DFT may not use (12 atoms): 9 s on 4 vCPUs (Intel Xeon).", "r²SCAN single point, 5 runs (12 atoms, spin-polarised): from 51 s (36 k-points) to 1.8 min (96 k-points, light settings) on 4 vCPUs (Intel Xeon), summing to 7.0 min.", "r²SCAN single point, 9 runs (spin-polarised): from 27 s (12 atoms, 128 k-points, light settings) to 9.9 min (24 atoms, 96 k-points) on 16 vCPUs (Intel Xeon), summing to 19 min.", "r²SCAN relaxation, 2 runs (spin-polarised): 1.7 min (12 atoms, 100 k-points, 6 steps) and 11 min (24 atoms, 48 k-points, 8 steps) on 16 vCPUs (Intel Xeon).", "r²SCAN single point with band energies, 3 runs (24 atoms, spin-polarised): from 4.8 min (32 k-points, bands at 13 k-points) to 11 min (96 k-points, bands at 189 k-points) on 16 vCPUs (Intel Xeon), summing to 24 min.", "r²SCAN+SOC single point with band energies, 2 runs (24 atoms, 32 k-points): 1.8 h (with a search for the band edges over many further k-points) and 2.0 h (bands at 13 k-points) on 16 vCPUs (Intel Xeon).", "Together these used 77 vCPU-hours."]}}